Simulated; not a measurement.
{"formula": "ThSi", "space_group": "Pnma", "property": "formation and cohesive energy", "units": {"formation energy": "eV per atom", "cohesive energy": "eV per atom"}, "notes": ["The measured volume is a single paper's, mostly at room temperature, and other papers' can differ from it by 1 or 2%.", "These energies are for 0 K, without zero-point motion, and without spin–orbit coupling unless their method names it.", "The starting structure is a measured one from the Crystallography Open Database, with 8 atoms in the primitive cell.", "A method without structure_from relaxed the crystal itself. Its time sums all of its runs on this crystal, with any search of magnetic orders. A method with structure_from starts from that ground state, whose runs its time leaves out, and so does one with relaxed_again_from, which then relaxes the crystal by its own method. Runs on elements and free atoms, which many crystals share, are mostly left out too. Machines differ, so like runs' times can differ severalfold. K-points are counted before symmetry."], "calculated": {"learned potentials": [{"method": "MACE-MPA-0 (a learned potential that was trained on PBE), at its own relaxed structure and not DFT's", "program": "UPET 0.3.1; MACE 0.3.16; ASE 3.30", "values": {"formation energy": -0.708}, "vCPU_hours": 0.43, "longest_run": "The learned potentials MACE-MPA-0, PET-MAD, PET-OMat and PET-OMATPES, relaxation in each (36 atoms): 53 s on 4 vCPUs (AMD EPYC)", "time_is_shared_with": ["PET-MAD", "PET-OMATPES", "PET-OMat"]}, {"method": "PET-MAD (a learned potential that was trained on r²SCAN), at its own relaxed structure and not DFT's", "program": "UPET 0.3.1; MACE 0.3.16; ASE 3.30", "values": {"formation energy": -0.762}, "vCPU_hours": 0.43, "longest_run": "The learned potentials MACE-MPA-0, PET-MAD, PET-OMat and PET-OMATPES, relaxation in each (36 atoms): 53 s on 4 vCPUs (AMD EPYC)", "time_is_shared_with": ["PET-OMATPES", "PET-OMat", "MACE-MPA-0"]}, {"method": "PET-OMat (a learned potential that was trained on PBE), at its own relaxed structure and not DFT's", "program": "UPET 0.3.1; MACE 0.3.16; ASE 3.30", "values": {"formation energy": -0.694}, "vCPU_hours": 0.43, "longest_run": "The learned potentials MACE-MPA-0, PET-MAD, PET-OMat and PET-OMATPES, relaxation in each (36 atoms): 53 s on 4 vCPUs (AMD EPYC)", "time_is_shared_with": ["PET-MAD", "PET-OMATPES", "MACE-MPA-0"]}, {"method": "PET-OMATPES (a learned potential that was trained on r²SCAN), at its own relaxed structure and not DFT's", "program": "UPET 0.3.1; MACE 0.3.16; ASE 3.30", "values": {"formation energy": -0.728}, "vCPU_hours": 0.43, "longest_run": "The learned potentials MACE-MPA-0, PET-MAD, PET-OMat and PET-OMATPES, relaxation in each (36 atoms): 53 s on 4 vCPUs (AMD EPYC)", "time_is_shared_with": ["PET-MAD", "PET-OMat", "MACE-MPA-0"]}], "the local density approximation": [{"method": "LDA", "program": "our DFT code", "notes": ["Its PAW files were made for PBE, and in tests two programs' LDA formation energies typically differed by 0.01 eV per atom, and by 0.02 in oxides."], "values": {"formation energy": -0.689}, "volume_above_measured_percent": -3.9, "vCPU_hours": 0.27, "longest_run": "Our DFT code, LDA single point (8 atoms, 200 k-points, spin-polarised, light settings): 20 s on 4 vCPUs (Intel Xeon)"}], "GGAs": [{"method": "AM05", "program": "VASP 6.6.1", "values": {"formation energy": -0.755}, "volume_above_measured_percent": -2.6}, {"method": "BLYP", "program": "our DFT code", "values": {"formation energy": -0.551}, "volume_above_measured_percent": 7.8, "vCPU_hours": 0.13, "longest_run": "Our DFT code, BLYP relaxation (8 atoms, 210 k-points, 7 steps): 20 s on 4 vCPUs (Intel Xeon)"}, {"method": "PBE", "program": "VASP 6.6.1", "values": {"formation energy": -0.704}, "volume_above_measured_percent": 0.9}, {"method": "PBE", "program": "our DFT code", "values": {"formation energy": -0.694}, "volume_above_measured_percent": 0.8, "vCPU_hours": 0.3, "longest_run": "Our DFT code, PBE single point (8 atoms, 180 k-points, spin-polarised, light settings): 22 s on 4 vCPUs (Intel Xeon)"}, {"method": "PBEsol", "program": "our DFT code", "values": {"formation energy": -0.718}, "volume_above_measured_percent": -2.3, "vCPU_hours": 0.29, "longest_run": "Our DFT code, PBEsol relaxation (8 atoms, 210 k-points, 5 steps): 16 s on 4 vCPUs (Intel Xeon)"}, {"method": "PBEsol", "program": "VASP 6.6.1", "values": {"formation energy": -0.734}, "volume_above_measured_percent": -2.1}, {"method": "revPBE", "program": "our DFT code", "values": {"formation energy": -0.69}, "volume_above_measured_percent": 2.0, "vCPU_hours": 0.32, "longest_run": "Our DFT code, revPBE single point with band energies (8 atoms, 240 k-points, bands at 212 k-points): 24 s on 4 vCPUs (Intel Xeon)"}, {"method": "RPBE", "program": "our DFT code", "values": {"formation energy": -0.689}, "volume_above_measured_percent": 2.4, "vCPU_hours": 0.29, "longest_run": "Our DFT code, RPBE single point (8 atoms, 168 k-points, spin-polarised, light settings): 23 s on 4 vCPUs (Intel Xeon)"}], "GGAs with dispersion forces": [{"method": "BEEF-vdW", "program": "VASP 6.6.1", "values": {"formation energy": -0.693}, "volume_above_measured_percent": 0.7}, {"method": "optB86b-vdW", "program": "VASP 6.6.1", "values": {"formation energy": -0.696}, "volume_above_measured_percent": -0.1}, {"method": "optB88-vdW", "program": "VASP 6.6.1", "values": {"formation energy": -0.649}, "volume_above_measured_percent": 1.9}, {"method": "rev-vdW-DF2", "program": "VASP 6.6.1", "values": {"formation energy": -0.694}, "volume_above_measured_percent": 0.1}, {"method": "rVV10", "program": "VASP 6.6.1", "values": {"formation energy": -0.622}, "volume_above_measured_percent": 3.3}, {"method": "vdW-DF-cx", "program": "VASP 6.6.1", "values": {"formation energy": -0.719}, "volume_above_measured_percent": -1.2}, {"method": "vdW-DF2", "program": "VASP 6.6.1", "values": {"formation energy": -0.509}, "volume_above_measured_percent": 10.6}, {"method": "vdW-DF3-opt2", "program": "VASP 6.6.1", "values": {"formation energy": -0.698}, "volume_above_measured_percent": -0.3}, {"method": "BEEF-vdW, with its ensemble's spread", "program": "VASP 6.6.1", "relaxed_again_from": "r²SCAN", "uncertainty_of_the_calculation": {"formation energy": 0.13}, "values": {"formation energy": -0.693}}], "meta-GGAs": [{"method": "LAK", "program": "VASP 6.6.1", "values": {"formation energy": -0.706}, "volume_above_measured_percent": 3.8}, {"method": "MS2", "program": "VASP 6.6.1", "values": {"formation energy": -0.597}, "volume_above_measured_percent": -1.9}, {"method": "OFR2", "program": "VASP 6.6.1", "notes": ["In our tests this functional took one or more elements, which it isn't run on, to energies that seem too low by over 0.1 eV per atom. A compound could do the same."], "values": {"formation energy": -0.682}, "volume_above_measured_percent": -0.9}, {"method": "revTPSS", "program": "VASP 6.6.1", "notes": ["In our tests this functional took one or more elements, which it isn't run on, to energies that seem too low by over 0.1 eV per atom. A compound could do the same."], "values": {"formation energy": -0.797}, "volume_above_measured_percent": -1.4}, {"method": "r²SCAN", "program": "our DFT code", "values": {"formation energy": -0.718, "cohesive energy": 6.02}, "volume_above_measured_percent": 1.3, "vCPU_hours": 0.39, "longest_run": "Our DFT code, r²SCAN single point (8 atoms, 180 k-points, spin-polarised, light settings): 28 s on 4 vCPUs (AMD EPYC)"}, {"method": "r²SCAN", "program": "VASP 6.6.1", "values": {"formation energy": -0.719, "cohesive energy": 6.02}, "volume_above_measured_percent": 1.3}, {"method": "r²SCAN+D4", "program": "our DFT code", "values": {"formation energy": -0.73}, "volume_above_measured_percent": 0.3, "vCPU_hours": 0.37, "longest_run": "Our DFT code, r²SCAN+D4 single point (8 atoms, 180 k-points, spin-polarised, light settings): 27 s on 4 vCPUs (Intel Xeon)"}, {"method": "r²SCAN+rVV10", "program": "our DFT code", "values": {"formation energy": -0.726, "cohesive energy": 6.31}, "volume_above_measured_percent": 0.4, "vCPU_hours": 0.45, "longest_run": "Our DFT code, r²SCAN+rVV10 single point (8 atoms, 180 k-points, spin-polarised, light settings): 31 s on 4 vCPUs (Intel Xeon)"}, {"method": "r²SCAN-L", "program": "VASP 6.6.1", "notes": ["In our tests this functional took one or more elements, which it isn't run on, to energies that seem too low by over 0.1 eV per atom. A compound could do the same."], "values": {"formation energy": -0.689}, "volume_above_measured_percent": 1.5}, {"method": "SCAN", "program": "VASP 6.6.1", "values": {"formation energy": -0.665}, "volume_above_measured_percent": 0.1}, {"method": "r²SCAN+rVV10, corrected for spin–orbit coupling", "program": "our DFT code", "structure_from": "r²SCAN+rVV10", "spin_orbit_shift_from": {"formation energy": "r²SCAN+rVV10+SOC in our DFT code"}, "values": {"formation energy": -0.744}, "vCPU_hours": 0.12, "longest_run": "Our DFT code, r²SCAN+rVV10+SOC single point with density of states (8 atoms, 108 k-points, 864-point k-mesh for the density of states): 27 s on 16 vCPUs (AMD EPYC)"}, {"method": "r²SCAN, corrected for spin–orbit coupling", "program": "our DFT code", "structure_from": "r²SCAN", "spin_orbit_shift_from": {"formation energy": "r²SCAN+SOC in our DFT code"}, "values": {"formation energy": -0.734}, "vCPU_hours": 0.13, "longest_run": "Our DFT code, r²SCAN+SOC single point with density of states (8 atoms, 108 k-points, 864-point k-mesh for the density of states): 29 s on 16 vCPUs (AMD EPYC)"}], "hybrid functionals": [{"method": "B3LYP", "program": "our DFT code", "values": {"formation energy": -0.669}, "volume_above_measured_percent": 5.8, "vCPU_hours": 3.2, "longest_run": "Our DFT code, B3LYP relaxation (8 atoms, 90 k-points, 10 steps): 11 min on 16 vCPUs (Intel Xeon)"}, {"method": "HSE06", "program": "our DFT code", "values": {"formation energy": -0.814}, "volume_above_measured_percent": 0.5, "vCPU_hours": 1.7, "longest_run": "Our DFT code, HSE06 relaxation (8 atoms, 90 k-points, 5 steps): 4.8 min on 16 vCPUs (Intel Xeon)"}, {"method": "HSE06", "program": "VASP 6.6.1", "values": {"formation energy": -0.831}, "volume_above_measured_percent": 0.3}, {"method": "HSE06+D3", "program": "our DFT code", "values": {"formation energy": -0.865}, "volume_above_measured_percent": -3.8, "vCPU_hours": 1.2, "longest_run": "Our DFT code, HSE06+D3 relaxation (8 atoms, 90 k-points, 5 steps): 2.7 min on 16 vCPUs (AMD EPYC)"}, {"method": "HSEsol", "program": "our DFT code", "values": {"formation energy": -0.827}, "volume_above_measured_percent": -1.2, "vCPU_hours": 1.9, "longest_run": "Our DFT code, HSEsol relaxation (8 atoms, 90 k-points, 6 steps): 5.7 min on 16 vCPUs (AMD EPYC)"}, {"method": "PBE0", "program": "our DFT code", "values": {"formation energy": -0.839}, "volume_above_measured_percent": 0.5, "vCPU_hours": 1.3, "longest_run": "Our DFT code, PBE0 relaxation (8 atoms, 90 k-points, 5 steps): 3.8 min on 16 vCPUs (AMD EPYC)"}, {"method": "r²SCAN0", "program": "our DFT code", "values": {"formation energy": -0.854}, "volume_above_measured_percent": 1.1, "vCPU_hours": 1.8, "longest_run": "Our DFT code, r²SCAN0 relaxation (8 atoms, 90 k-points, 5 steps): 5.5 min on 16 vCPUs (Intel Xeon)"}, {"method": "r²SCANh", "program": "our DFT code", "values": {"formation energy": -0.773}, "volume_above_measured_percent": 1.3, "vCPU_hours": 1.3, "longest_run": "Our DFT code, r²SCANh relaxation (8 atoms, 90 k-points, 5 steps): 3.8 min on 16 vCPUs (AMD EPYC)"}, {"method": "HSE06, corrected for spin–orbit coupling", "program": "our DFT code", "structure_from": "HSE06", "spin_orbit_shift_from": {"formation energy": "r²SCAN+SOC in our DFT code"}, "values": {"formation energy": -0.831}, "vCPU_hours": 0.098, "longest_run": "Our DFT code, r²SCAN+SOC single point with density of states (8 atoms, 108 k-points, 864-point k-mesh for the density of states): 22 s on 16 vCPUs (AMD EPYC)"}], "the RPA": [{"method": "RPA", "program": "VASP 6.6.1", "structure_from": "r²SCAN", "uncertainty_of_the_calculation": {"formation energy": 0.31}, "notes": ["In our tests VASP's RPA missed the measured formation enthalpies of seven relaxed compounds of Th, U, Np and Pu by 0.20 eV per atom on average, mostly by binding them too weakly, and r²SCAN by 0.07.", "The RPA's orbitals, r²SCAN's and not PBEsol's, were chosen here partly because they matched measured energies and volumes slightly better, in tests that may have included this crystal."], "values": {"formation energy": -0.73}}]}, "without_a_value": [{"methods": ["revPBE+D3 in our DFT code"]}, {"methods": ["r²SCAN+D3 in our DFT code"]}, {"methods": ["r²SCAN in ABINIT"], "why": "Our set-up doesn't run it."}, {"methods": ["PBE+D3 in our DFT code"]}, {"methods": ["AFQMC on cohesion, on r²SCAN in our DFT code"], "why": "Our set-up doesn't run it: This set-up of AFQMC has no energy for a free atom of Th."}, {"methods": ["diffusion Monte Carlo on cohesion, on r²SCAN in our DFT code"], "why": "Our set-up doesn't run it: This tool has no energy for a free atom of Th."}]}